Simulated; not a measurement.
{"formula": "SrLaNi2P2", "space_group": "P-3m1", "property": "plasma frequency and Fermi velocity", "method": {"name": "r²SCAN", "program": "The DFT code and BoltzTraP2 26.3.1", "known_error": "In our tests on 28 metals, its plasma frequencies missed the measured ones by 13% in the median and were mostly too high, most of all in the magnets Fe and FeSn, at 1.7 and 2.6 times the measured."}, "notes": ["BoltzTraP2 interpolated the bands from 556 irreducible k-points. The sums over the Fermi surface are at 300 K, without spin–orbit coupling. The plasma frequency is Drude's, unscreened. All electrons are taken to have one mean free path λ, which isn't calculated. Correlations that make electrons heavier are left out."], "structure": {"cell": {"a": 3.967, "c": 8.591}, "sites": [["Sr", "1a", 0, 0, 0], ["La", "1b", 0, 0, 0.5], ["Ni", "2d", "1/3", "2/3", 0.2613], ["P", "2d", "1/3", "2/3", 0.7441]], "relaxed_in": "r²SCAN", "starting_structure": "a calculated one from the Open Quantum Materials Database"}, "values": {"plasma_frequency_eV": 3.57, "rms_fermi_velocity_1e5_m_per_s": 5.42, "resistivity_times_mean_free_path_1e-16_ohm_m2": 21.6, "lowest_plasma_frequency_eV": 0.82, "highest_plasma_frequency_eV": 4.33, "resistivity_times_mean_free_path_along_best_axis_1e-16_ohm_m2": 14.8, "resistivity_times_mean_free_path_along_worst_axis_1e-16_ohm_m2": 268}, "ground_state": {"method": "r²SCAN", "program": "dft", "energy_above_hull_meV_per_atom": 16, "magnetic_order": "none"}, "notes_on_the_results": {"notes": ["The plasma frequency is 4.33 eV in the ab plane and 0.82 along c, with a root mean square of 3.57. On their own k-mesh, these sums have 0.32 states per eV and atom at the Fermi level.", "The resistivity times λ is 14.8 × 10⁻¹⁶ Ω m² in the ab plane and 268 along c, with a harmonic mean of 21.6."]}, "run_times": {"this_property": ["r²SCAN single point with band energies, 2 runs (6 atoms, 450 k-points): 15 s (bands at 100 k-points) and 19 s (bands at 202 k-points) on 4 vCPUs (AMD EPYC).", "r²SCAN single point with band energies, 3 runs (6 atoms, 450 k-points): from 10 s (bands at 320 k-points) to 16 s (bands at 556 k-points) on 16 vCPUs (AMD EPYC), summing to 38 s.", "BoltzTraP2, band interpolation and Boltzmann transport, 3 runs (6 atoms, 5 bands): from 5 s (100 irreducible k-points) to 7 s (556 irreducible k-points) on 4 vCPUs (AMD EPYC), summing to 18 s.", "Together these used 14 vCPU-minutes."]}}